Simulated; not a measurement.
{"material": "amorphous SiO₂/largely crystalline HfO₂ with an oxide layer of 75% Ba and 25% Ti", "family": "dipole layers between amorphous silica and largely crystalline hafnia", "design": {"dopant": "Ba", "codopant": "Ti", "share": 25}, "added_cations_1e14_per_cm2": {"Ba": 5.44, "Ti": 1.81}, "method": "Learned potentials made this structure. NEP89 quenched the two films, and PET-MAD relaxed them, and then, with every mass set to 25 u, melted the middle of the stack at 5000 K, held it at 3200 K for 4.5 ps, cooled it to 1400 K in 9 ps and then to 100 K, and relaxed it. r²SCAN at 500 eV (PAW, Γ point, dipole correction) then relaxed it for up to 12 steps, towards 0.12 eV/Å. Atoms tagged 0 stayed where the potentials put them, and those tagged 2 moved as one body. The undoped stacks' and crystalline oxides' values were calculated beforehand in the DFT code, with the same PAW files. A threshold shift is the vacuum step of a blank, which is the same stack with a layer of HfO₂, less this stack's.", "check_against_measurements": "This method missed its check: for six elements, differences between mean shifts were 0.32 V off, where 0.25 was allowed and predicting no change gives 0.44. That supports a large change's direction, and not its size. The other quantities are unchecked. No measured shift was compared for Ba. Measured with Ti alone, in other stacks: about +0.25 V for 1 nm of its oxide (Maeng et al., Applied Physics Letters 96, 082905, 2010).", "limits": "There is no silicon channel, gate metal or fixed charge, and the layer was put at the interface by hand. The potentials have no explicit long-range electrostatics. PET-MAD's energies favour large dipoles more than r²SCAN's do, so it probably exaggerates differences between layers. The slab's free faces can set its gap. The melt's height is fixed by an assumed volume for each oxide, which the added thickness mostly repeats.", "note": "This is one small glass. Its step scatters from glass to glass by 0.6 to 1.2 V, depending on the layer, so only the mean of many is a prediction. A state's shares are as the DFT code divides it among the atoms, and another division would give other shares.", "zero_of_the_shifts": "The blank only adds HfO₂ to HfO₂, which should shift nothing, yet its vacuum step lies 0.26 ± 0.05 V from that of the stack with no layer, for an unknown cause. So the zero of these shifts is unsure by about that much, and those from the blank were mostly more negative than the measured ones.", "threshold_shift_of_all_cells_V": {"mean": -1.033, "standard_error": 0.081, "cells": 127, "mean_from_the_stack_with_no_layer": -0.768}, "r2SCAN": {"vacuum_step_hafnia_less_silica_eV": -1.393, "slab_gap_eV": 3.305, "highest_filled_state_shares": {"O": 0.94, "Si": 0.01, "Hf": 0.02, "Ba": 0.03, "Ti": 0.0}, "lowest_empty_state_shares": {"O": 0.2, "Si": 0.0, "Hf": 0.04, "Ba": 0.01, "Ti": 0.75}, "threshold_shift_V": 0.164, "largest_force_left_eV_per_angstrom": 0.073, "dopants": {"Ba": {"effective_coordination_number": 5.05, "oxygen_bond_angstrom": 2.648, "share_of_its_oxygens_on_Si": 0.63, "share_of_its_oxygens_on_Hf": 0.5}, "Ti": {"effective_coordination_number": 4.27, "oxygen_bond_angstrom": 1.873, "share_of_its_oxygens_on_Si": 0.5, "share_of_its_oxygens_on_Hf": 0.4}}, "Si_O_Si_bridges": 42, "oxygens_on_one_Si": 13, "O_O_bonds": 0}, "structure_from_the_learned_potentials": {"cell_angstrom": [10.5, 10.5, 29.0], "elements": "O Si O O Si Si O O O O O Si O Si O Si O O Si O O O O Si Si O Si O Si O Si O O O Si Si O O Si O O O Si O Si O Si Si Si O O O Si Si O O O Si O O O O O O O Si O O O O O O O O O Hf Hf O O O O O O O O Hf O O O O O O O Hf O O O O O O Hf Hf O O O O Hf O Hf Hf O O O Hf Hf O O O O Hf O O O Hf O Hf O O O Hf Hf Hf O Hf O Hf O Hf Hf Hf Hf O O Hf Ba Ba O Ti O Ba O O O Ba O Ti O Ba Ba O O O", "tags": "100000110010011000101101101111001010101110010001001100001110001000001010212211122222122112221212211112211111122111121221112122222222221111221111111111111111111111", "positions_angstrom": [[8.466, 9.457, 9.521], [5.124, 1.172, 6.092], [5.323, 3.706, 8.43], [8.865, 1.651, 5.795], [7.66, 2.62, 6.314], [10.136, 1.412, 6.766], [4.524, 7.253, 15.471], [3.525, 0.633, 10.247], [8.237, 4.099, 6.062], [4.528, 6.225, 8.436], [1.57, 5.193, 11.582], [8.641, 9.618, 7.922], [7.549, 8.554, 5.071], [5.966, 0.986, 14.672], [2.011, 0.597, 12.387], [0.167, 6.698, 8.457], [8.772, 8.165, 7.22], [3.753, 8.69, 8.898], [2.747, 9.934, 9.309], [9.89, 0.076, 7.644], [9.939, 3.765, 10.269], [7.849, 3.32, 11.819], [0.75, 8.021, 7.66], [0.353, 6.304, 11.491], [2.414, 1.518, 11.128], [2.434, 0.303, 7.956], [8.858, 0.023, 10.677], [9.759, 9.907, 11.813], [3.04, 4.501, 11.249], [3.144, 4.285, 9.664], [5.025, 7.752, 8.481], [9.002, 6.321, 5.252], [6.086, 2.088, 10.268], [10.246, 2.674, 7.794], [4.112, 2.918, 16.513], [6.013, 2.256, 8.627], [10.259, 3.066, 12.979], [3.163, 4.462, 7.033], [10.393, 2.46, 9.441], [4.237, 5.236, 11.943], [7.542, 0.509, 11.504], [3.552, 1.296, 5.712], [1.809, 5.321, 6.731], [6.054, 1.801, 13.105], [9.44, 5.14, 6.28], [1.423, 5.681, 8.284], [2.34, 0.419, 6.346], [9.462, 3.819, 11.853], [8.935, 7.883, 5.612], [7.305, 10.165, 7.198], [1.654, 9.395, 10.337], [7.922, 3.12, 18.048], [4.047, 4.688, 8.425], [1.264, 8.144, 6.111], [5.156, 1.198, 7.73], [0.493, 4.634, 6.01], [6.046, 7.87, 9.708], [6.89, 1.993, 11.728], [1.324, 1.957, 9.987], [9.471, 5.82, 7.758], [0.996, 1.225, 5.941], [10.416, 8.448, 5.208], [0.728, 9.606, 14.092], [2.024, 6.709, 5.864], [6.22, 2.295, 5.602], [6.49, 9.203, 6.15], [7.465, 2.416, 7.918], [5.609, 8.139, 7.005], [10.395, 6.862, 10.023], [2.268, 9.375, 5.824], [2.923, 2.929, 11.81], [5.518, 10.246, 5.415], [4.448, 5.021, 23.879], [5.245, 4.975, 20.216], [6.932, 10.27, 22.112], [8.407, 3.27, 23.498], [9.533, 6.747, 19.86], [5.626, 8.578, 20.257], [9.335, 1.347, 9.93], [1.682, 3.267, 22.113], [4.45, 8.519, 23.876], [6.929, 3.271, 22.116], [9.654, 3.278, 21.911], [4.45, 1.52, 23.876], [8.324, 8.368, 19.589], [5.817, 5.021, 22.406], [4.407, 10.272, 21.919], [4.608, 2.074, 15.206], [3.022, 6.164, 18.542], [1.682, 6.767, 22.115], [2.008, 1.515, 23.926], [9.702, 1.522, 23.865], [5.484, 10.206, 18.169], [0.569, 5.017, 22.398], [0.186, 3.248, 18.18], [7.262, 8.521, 23.927], [2.007, 5.014, 23.928], [0.327, 1.487, 20.216], [2.594, 3.624, 19.077], [7.292, 8.136, 16.388], [1.693, 1.703, 18.701], [0.572, 8.516, 22.396], [4.404, 6.772, 21.92], [0.289, 6.867, 18.296], [0.309, 8.603, 20.28], [2.366, 8.056, 16.832], [6.858, 1.458, 18.194], [8.095, 10.331, 18.044], [6.039, 8.491, 14.802], [0.572, 1.516, 22.395], [7.263, 1.519, 23.926], [3.112, 1.484, 20.15], [5.572, 7.009, 18.178], [9.427, 10.312, 19.705], [4.366, 3.144, 19.852], [2.008, 8.518, 23.926], [4.845, 10.166, 14.535], [6.931, 6.77, 22.116], [1.685, 10.267, 22.11], [1.299, 5.005, 18.297], [4.259, 4.53, 16.308], [1.787, 5.415, 16.341], [9.7, 5.022, 23.872], [9.233, 3.326, 19.624], [9.702, 8.518, 23.867], [8.408, 6.768, 23.5], [4.402, 3.275, 21.921], [9.655, 6.771, 21.911], [7.26, 5.02, 23.929], [3.153, 3.266, 23.505], [8.408, 10.268, 23.496], [5.819, 1.519, 22.405], [9.658, 10.27, 21.911], [3.154, 10.266, 23.502], [3.097, 8.481, 19.883], [6.782, 8.667, 18.292], [6.822, 1.414, 16.071], [4.448, 6.862, 19.806], [3.154, 6.766, 23.505], [5.82, 8.52, 22.404], [4.204, 10.267, 19.766], [8.295, 1.503, 19.902], [2.576, 2.337, 16.757], [1.561, 8.654, 18.565], [9.182, 10.305, 15.569], [6.82, 5.115, 17.043], [2.729, 10.421, 18.29], [3.325, 6.468, 16.595], [5.032, 2.662, 17.893], [6.567, 5.919, 11.356], [9.506, 5.477, 12.054], [6.31, 7.685, 13.103], [0.791, 7.542, 12.384], [1.788, 3.763, 14.222], [0.353, 5.037, 20.234], [0.912, 9.435, 12.333], [8.362, 5.22, 19.458], [5.326, 9.509, 11.535], [2.648, 10.338, 15.531], [7.136, 10.242, 14.285], [0.278, 10.286, 18.159], [5.65, 1.517, 20.162]]}, "structure_after_r2SCAN": {"cell_angstrom": [10.5, 10.5, 29.0], "elements": "O Si O O Si Si O O O O O Si O Si O Si O O Si O O O O Si Si O Si O Si O Si O O O Si Si O O Si O O O Si O Si O Si Si Si O O O Si Si O O O Si O O O O O O O Si O O O O O O O O O Hf Hf O O O O O O O O Hf O O O O O O O Hf O O O O O O Hf Hf O O O O Hf O Hf Hf O O O Hf Hf O O O O Hf O O O Hf O Hf O O O Hf Hf Hf O Hf O Hf O Hf Hf Hf Hf O O Hf Ba Ba O Ti O Ba O O O Ba O Ti O Ba Ba O O O", "tags": "100000110010011000101101101111001010101110010001001100001110001000001010212211122222122112221212211112211111122111121221112122222222221111221111111111111111111111", "positions_angstrom": [[8.449, 9.486, 9.517], [5.124, 1.172, 6.092], [5.323, 3.706, 8.43], [8.865, 1.651, 5.795], [7.66, 2.62, 6.314], [10.136, 1.412, 6.766], [4.55, 7.262, 15.121], [3.533, 0.61, 10.238], [8.237, 4.099, 6.062], [4.528, 6.225, 8.436], [1.613, 5.14, 11.548], [8.641, 9.618, 7.922], [7.549, 8.554, 5.071], [5.932, 0.983, 14.431], [1.964, 0.626, 12.338], [0.167, 6.698, 8.457], [8.772, 8.165, 7.22], [3.753, 8.69, 8.898], [2.748, 9.932, 9.297], [9.89, 0.076, 7.644], [9.945, 3.789, 10.21], [7.838, 3.402, 11.71], [0.75, 8.021, 7.66], [0.42, 6.275, 11.472], [2.446, 1.534, 11.101], [2.434, 0.303, 7.956], [8.922, 0.019, 10.674], [9.72, 9.771, 11.809], [3.103, 4.484, 11.22], [3.134, 4.261, 9.637], [5.025, 7.752, 8.481], [9.002, 6.321, 5.252], [6.07, 2.052, 10.234], [10.246, 2.674, 7.794], [4.072, 2.969, 16.176], [6.013, 2.256, 8.627], [10.189, 2.95, 12.876], [3.163, 4.462, 7.033], [10.46, 2.479, 9.424], [4.321, 5.235, 11.843], [7.646, 0.616, 11.469], [3.552, 1.296, 5.712], [1.809, 5.321, 6.731], [6.033, 1.876, 12.964], [9.44, 5.14, 6.28], [1.423, 5.681, 8.284], [2.34, 0.419, 6.346], [9.466, 3.817, 11.788], [8.935, 7.883, 5.612], [7.305, 10.165, 7.198], [1.608, 9.416, 10.278], [7.863, 3.223, 17.684], [4.047, 4.688, 8.425], [1.264, 8.144, 6.111], [5.156, 1.198, 7.73], [0.493, 4.634, 6.01], [6.094, 7.896, 9.645], [6.922, 2.053, 11.648], [1.419, 2.048, 9.94], [9.471, 5.82, 7.758], [0.996, 1.225, 5.941], [10.416, 8.448, 5.208], [0.727, 9.557, 13.994], [2.024, 6.709, 5.864], [6.22, 2.295, 5.602], [6.49, 9.203, 6.15], [7.465, 2.416, 7.918], [5.609, 8.139, 7.005], [10.396, 6.844, 10.025], [2.268, 9.375, 5.824], [3.009, 2.917, 11.792], [5.518, 10.246, 5.415], [4.408, 5.109, 23.487], [5.215, 5.054, 19.842], [6.892, 10.358, 21.719], [8.367, 3.358, 23.106], [9.511, 6.835, 19.471], [5.596, 8.662, 19.872], [9.501, 1.306, 9.95], [1.642, 3.355, 21.72], [4.41, 8.607, 23.484], [6.889, 3.359, 21.724], [9.614, 3.367, 21.519], [4.41, 1.608, 23.484], [8.307, 8.452, 19.246], [5.777, 5.109, 22.014], [4.367, 10.36, 21.527], [4.54, 2.01, 14.956], [3.03, 6.199, 18.141], [1.642, 6.855, 21.723], [1.968, 1.603, 23.534], [9.662, 1.61, 23.472], [5.45, 10.271, 17.79], [0.528, 5.105, 22.006], [0.146, 3.343, 17.785], [7.222, 8.609, 23.535], [1.967, 5.103, 23.536], [0.286, 1.577, 19.835], [2.549, 3.711, 18.738], [7.334, 8.162, 16.09], [1.661, 1.792, 18.351], [0.532, 8.604, 22.003], [4.363, 6.86, 21.528], [0.296, 6.964, 17.926], [0.293, 8.702, 19.893], [2.387, 8.137, 16.47], [6.825, 1.545, 17.872], [8.053, 10.409, 17.719], [6.082, 8.497, 14.526], [0.532, 1.604, 22.003], [7.222, 1.607, 23.534], [3.085, 1.569, 19.78], [5.594, 7.058, 17.821], [9.401, 10.402, 19.332], [4.324, 3.235, 19.48], [1.968, 8.606, 23.534], [4.838, 10.148, 14.209], [6.891, 6.858, 21.724], [1.644, 10.356, 21.718], [1.276, 5.089, 17.928], [4.202, 4.556, 15.884], [1.721, 5.511, 15.977], [9.66, 5.11, 23.48], [9.193, 3.427, 19.231], [9.662, 8.607, 23.475], [8.368, 6.856, 23.107], [4.362, 3.363, 21.529], [9.615, 6.859, 21.518], [7.22, 5.108, 23.537], [3.113, 3.354, 23.113], [8.368, 10.356, 23.104], [5.779, 1.607, 22.012], [9.618, 10.359, 21.518], [3.114, 10.354, 23.11], [3.079, 8.545, 19.466], [6.766, 8.74, 17.962], [6.801, 1.472, 15.778], [4.434, 6.929, 19.407], [3.114, 6.854, 23.113], [5.78, 8.608, 22.012], [4.17, 10.344, 19.379], [8.268, 1.604, 19.534], [2.517, 2.437, 16.428], [1.526, 8.745, 18.182], [9.169, 10.391, 15.293], [6.77, 5.186, 16.561], [2.692, 10.516, 17.932], [3.28, 6.546, 16.207], [4.994, 2.753, 17.543], [6.644, 5.915, 11.137], [9.588, 5.453, 12.077], [6.452, 7.684, 12.86], [0.924, 7.503, 12.335], [1.718, 3.749, 14.087], [0.323, 5.13, 19.847], [0.93, 9.401, 12.258], [8.34, 5.326, 19.059], [5.452, 9.606, 11.387], [2.681, 10.455, 15.227], [7.117, 10.262, 14.022], [0.241, 10.369, 17.771], [5.614, 1.6, 19.785]]}, "run_times": ["melt and quench of 2 cells with the learned potential PET-MAD, 64 runs (162 atoms): 2,388 to 5,431 s each on 4 vCPUs (AMD EPYC, Intel Xeon).", "r²SCAN relaxation, 127 runs (162 atoms): 102 to 823 s each on 16 vCPUs (AMD EPYC, Intel Xeon).", "HSE06 single point, 4 runs (162 atoms): 502 to 1,070 s each on 16 vCPUs (AMD EPYC, Intel Xeon)."]}